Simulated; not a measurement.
{"step": "CH3CH(CH3)NC(CH2)NCH(CH3)CH3* → CH3CH(CH3)NCCH2* + CH3CH(CH3)N*", "face": "NiSi₂(111)", "about": "Part of a network of reactions for the thermal atomic layer deposition of NiSi2 on itself. The slab was cut from the crystal at rev-vdW-DF2's lattice (a = 5.437 Å), and is 10.9 Å thick, with its lowest 50% of atoms held and Si outermost. In rev-vdW-DF2 it had the lowest surface energy of 18 endings of 9 low-index faces that aren't polar, each in its smallest cell, at chemical potentials midway between those of the film's equilibria with its two neighbouring solids. In rev-vdW-DF2's tests of this slab with Cl, CO and an adatom, a finer k-mesh than the energies' moved an energy of adsorption by up to 0.02 eV (2.5%), a wider cell (where the site was the same) by 0.009 eV (1.1%), and more held layers by 0.01 eV (1.2%), where the percentages are of those energies' mean size.", "method": "Plane-wave PAW DFT in our DFT code. rev-vdW-DF2 made the structures and vibrations, from starts that learned potentials proposed, and r²SCAN+rVV10, optB88-vdW and RPBE are single points on those structures. optB88-vdW is close kin to rev-vdW-DF2, so their agreement shows little, and RPBE has no dispersion, so it binds large fragments too weakly. A star marks what is adsorbed. Each fragment is alone in its cell on a clean face, where a film that grows is crowded and rough. Energies are electronic, with no zero-point energy unless they say so. The slab is Ni48Si96, with its lowest 72 atoms held, in a cell of 1.54 nm² by 30 Å, with a dipole correction. Its k-mesh is 2×2 shifted for structures and 2×2 shifted for energies, which are extrapolated from a Gaussian smearing of 0.2 eV. Each energy had a search for lower electronic states. rev-vdW-DF2's also tested for a magnet, and the other methods have spin only where it found one. Wavenumbers are with the slab held still, so by the reduced mass the stretch of a bond to one of its atoms is too low, by up to about half where that atom is much the lighter. Reactants and products are each at their lowest found, and apart, from runs that aren't among those timed here. Atoms count as bonded within 1.22 times the sum of their covalent radii plus 0.1 Å, and hollows of different stacking aren't told apart.", "search": "The learned potential PET-MAD began 18 scans and 40 guesses with the bonds half made, and refined the lowest, which it also tried at 24 other places. Another learned potential climbed from 32 copies of the lowest tops. DFT tried 5 of the lowest paths, and a lower one may exist. Moves between sites and conformers are taken to be faster than the step. One calculator jumped between all these structures, which is the likely cause of any warning on its trajectory's energy.", "known_errors": ["Against 15 barriers of small molecules on Ru, Rh, Ir and NiAl, derived from measurements (three are those of functionals that match molecular beams, one of them RPBE), the mean absolute error was 0.41 eV (46% of the mean size) in rev-vdW-DF2, 0.50 (55%) in r²SCAN+rVV10, 0.35 (39%) in optB88-vdW and 0.16 (18%) in RPBE. On average rev-vdW-DF2 put the 7 from the gas 0.56 eV (77%) too low, the 5 splittings on the surface 0.29 eV (31%) too low and the 3 recombinations 0.28 eV (22%) too high. In rev-vdW-DF2, 29 differences between them of over 0.2 eV (0.87 on average) were 58% off, and 86% had the right sign. So rev-vdW-DF2 missed our pass mark (0.2 eV and 25%, with differences under 50% off and 85% right in sign). RPBE met it. Trends between faces are barely tested. No measured case had a halogen, a precursor or a large ligand, or was on Mo or a silicide.", "A random 162 steps were searched again on PET-MAD alone, about three times as hard and from another seed. In rev-vdW-DF2 its top was over 0.1 eV lower (about 14% of a typical barrier) in 24, and that much higher in 11. Only 10 of the lower ones were converged saddles that lead to the products, and those were at most 0.5 eV lower.", "As a test of the program alone, VASP made r²SCAN+rVV10 single points on the same structures for 1099 steps of smaller fragments without spin. Its barriers differed from our DFT code's by a mean 0.004 eV (0.6% of their mean size), and by at most 0.03."], "outcome": "The top is a saddle that was converged on DFT's forces, with a negative curvature along its mode. DFT relaxations from its two sides gave the structures before and after it. Those could stop at 0.05 eV/Å, so either may be a shelf and no true minimum.", "top_above_the_reactants_eV": {"rev-vdW-DF2": 0.98, "r²SCAN+rVV10": 1.06, "optB88-vdW": 0.93, "RPBE": 0.77, "range": "0.29 eV, 31% of their mean size (0.13 eV without RPBE)"}, "reaction_energy_eV": {"rev-vdW-DF2": 0.47, "r²SCAN+rVV10": 0.76, "optB88-vdW": 0.41, "RPBE": 0.39, "range": "0.37 eV, 73% of their mean size (0.35 eV without RPBE)", "signs": "agree"}, "rates": {"about": "By transition-state theory, at kT/h over the highest in free energy of the top and the two sides, with no tunnelling, diffusion or count of equivalent paths. Where two fragments meet, a constant is per site, and is to be multiplied by both coverages. The adsorbate's atoms vibrate harmonically on a rigid slab, with imaginary modes and those under 50 cm⁻¹ raised to that, which understates the entropy of what is loosely bound.", "°C": [200, 300, 400], "forward": {"rev-vdW-DF2_zero_point_change_to_the_top_eV": -0.06, "rev-vdW-DF2_prefactor_over_the_top_at_300_°C_per_s": "2.4e+13", "log10_rate_constant_per_s": {"rev-vdW-DF2": [3.5, 5.3, 6.5], "r²SCAN+rVV10": [2.7, 4.6, 6.0], "optB88-vdW": [4.0, 5.7, 6.9], "RPBE": [5.7, 7.1, 8.1], "range": [3.0, 2.5, 2.1], "range_without_RPBE": [1.3, 1.1, 0.9]}}, "backward": {"rev-vdW-DF2_zero_point_change_to_the_top_eV": -0.01, "rev-vdW-DF2_prefactor_over_the_top_at_300_°C_per_s": "1.3e+13", "log10_rate_constant_per_s": {"rev-vdW-DF2": [7.8, 8.7, 9.4], "r²SCAN+rVV10": [10.0, 10.6, 11.0], "optB88-vdW": [7.6, 8.6, 9.3], "RPBE": [9.1, 9.9, 10.4], "range": [2.4, 2.0, 1.7], "range_without_RPBE": [2.4, 2.0, 1.7]}}}, "in_rev-vdW-DF2": {"apart": {"CH3CH(CH3)NC(CH2)NCH(CH3)CH3*": "C to 1 Si; C to 1 Ni; N to 1 Si (×2)", "CH3CH(CH3)NCCH2*": "C to 1 Si; C to 1 Ni and 1 Si; N to 1 Si", "CH3CH(CH3)N*": "N to 1 Ni and 2 Si"}, "along_the_path": {"before": {"eV_against_the_top_on_the_structures_mesh": -0.85, "parting_C4–N5_Å": 1.47, "bonded": "C to 1 Si; C to 1 Ni; N to 1 Si (×2)"}, "top": {"eV_against_the_top_on_the_structures_mesh": 0.0, "parting_C4–N5_Å": 2.29, "bonded": "C to 1 Si; C to 1 Ni; N to 1 Si (×2)"}, "after": {"eV_against_the_top_on_the_structures_mesh": -0.04, "parting_C4–N5_Å": 2.73, "bonded": "C to 1 Si; C to 1 Ni and 2 Si; N to 1 Si (×2)"}}, "at_the_top": {"bonds_to_the_slab_Å": {"C1–Si(s)": [1.95], "C4–Ni(s)": [1.98], "N5–Si(s)": [1.66], "N16–Si(s)": [1.8]}, "own_bonds_Å": {"C1–C4": 1.49, "N5–C6": 1.45, "C6–C8": 1.53, "C6–C12": 1.53, "C4–N16": 1.34, "N16–C17": 1.48, "C17–C19": 1.53, "C17–C23": 1.53}, "bader_charge_e": -2.24, "bader_charges_e": {"C1": -0.57, "C4": 0.37, "N5": -1.47, "C6": 0.4, "C8": 0.03, "C12": 0.02, "N16": -1.44, "C17": 0.34, "C19": 0.02, "C23": 0.02}, "work_function_eV": {"clean": 4.74, "with_it": 4.2}, "d_band_centre_of_the_bonded_atoms_when_clean_eV": -2.66, "largest_move_of_a_slab_atom_Å": 0.07, "wavenumbers_cm-1": "110i 41 50 64 87 103 109 119 159 169 229 235 243 256 268 292 336 351 402 411 425 454 501 530 622 662 715 842 847 890 904 905 912 927 997 1004 1028 1066 1088 1109 1109 1138 1152 1159 1271 1288 1297 1321 1332 1350 1352 1360 1370 1391 1424 1426 1430 1432 1438 1444 1449 1452 2785 2917 2923 2931 2935 2941 2969 2991 2996 3000 3001 3009 3012 3013 3025 3042", "structure_Å": "C1 0.00 0.00 1.77; H2 0.30 0.61 2.64; H3 -0.96 -0.50 1.96; C4 1.03 -0.92 1.20; N5 0.14 -2.97 1.69; C6 -0.45 -3.69 2.80; H7 -1.05 -4.54 2.40; C8 0.64 -4.27 3.70; H9 1.25 -3.46 4.13; H10 0.21 -4.85 4.52; H11 1.31 -4.92 3.12; C12 -1.41 -2.80 3.60; H13 -2.20 -2.40 2.95; H14 -1.88 -3.37 4.41; H15 -0.86 -1.95 4.04; N16 2.31 -0.94 1.59; C17 2.77 -0.78 2.99; H18 1.88 -1.00 3.61; C19 3.25 0.64 3.27; H20 3.51 0.74 4.33; H21 2.48 1.39 3.02; H22 4.15 0.87 2.67; C23 3.85 -1.82 3.27; H24 4.74 -1.63 2.64; H25 4.16 -1.76 4.32; H26 3.49 -2.83 3.05; Si(s) -0.24 0.85 0.03; Ni(s) 0.90 -1.13 -0.75; Si(s) -0.17 -3.05 0.06; Si(s) 3.15 -1.11 0.01"}}, "notes": ["Whatever has over nine atoms other than H is in a wider cell than the rest. Each energy is taken against its own cell's clean slab."], "run_times": ["a search for a fragment's poses with the learned potential PET-MAD (170 atoms): 1,202 s on 16 vCPUs (AMD EPYC).", "a search for a step's saddles with the learned potential PET-MAD (170 atoms): 2,491 s on 16 vCPUs (Intel Xeon).", "rev-vdW-DF2 search for a saddle and its ends in our DFT code, with the learned potential PET-MAD choosing the steps, 2 runs (170 atoms): 558 to 4,238 s each on 16 vCPUs (AMD EPYC, Intel Xeon).", "rev-vdW-DF2 relaxation of a slab in our DFT code (144 atoms): 56 s on 16 vCPUs (AMD EPYC).", "rev-vdW-DF2 single point on a slab in our DFT code, with a search for lower electronic states, 3 runs (144 to 170 atoms): 43 to 505 s each on 16 vCPUs (AMD EPYC).", "r²SCAN+rVV10 single point on a slab in our DFT code, with a search for lower electronic states, 2 runs (144 to 170 atoms): 229 to 302 s each on 16 vCPUs (AMD EPYC).", "optB88-vdW single point on a slab in our DFT code, with a search for lower electronic states, 2 runs (144 to 170 atoms): 49 to 200 s each on 16 vCPUs (AMD EPYC, Intel Xeon).", "RPBE single point on a slab in our DFT code, with a search for lower electronic states, 2 runs (144 to 170 atoms): 35 to 135 s each on 16 vCPUs (AMD EPYC, Intel Xeon).", "searches for saddles and their ends with a learned potential, and not DFT (170 atoms): 28 s on one shared H100.", "rev-vdW-DF2 force constants of an adsorbate by finite differences in our DFT code, 5 runs (170 atoms): 899 to 1,999 s each on 16 vCPUs (AMD EPYC, Intel Xeon)."]}